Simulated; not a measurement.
{"formula": "C", "space_group": "Fd-3m", "property": "a dopant's or impurity's charge states, levels and formation energy", "of": {"defect": "Sr on C's site"}, "series": ["Guests on C's site in C (Fd-3m)", "Sr on C's site in different crystals"], "results": {"r²SCAN": {"method": {"name": "r²SCAN supercell at one k-point, searched from several starting structures in PBEsol, corrected for its size, and set against HSE06's band edges", "program": "VASP 6.6.1 for the supercells and the alignment of the band edges, and our DFT code for the host's permittivities, gap in HSE06 and competing phases, with our own scripts for the search, the relaxations and the size correction", "known_error": "As it's run here, against 16 measured levels of s and p elements on a site (12 in Si or Ge), this method was 0.09 eV off on average, or 7% of the gap (34% at worst), where guessing mid-gap is 31% off. That passed our mark. It gave no value for 2 more. The tests of the method as it's run here weren't blind: the calculation, and our rules for which values count, were refined after results on those cases had been seen, though nothing was fitted to them. Formation energies were checked only for 8 interstitial 3d metals in Si, and were 0.43 eV (16%) from measured ones on average, and mostly too low.", "formation_energies": "They are VASP's, and aren't shifted to our DFT code's, since no repeat in that code gave one. Only one of the host's elements is set by our DFT code's formation energy of the host. VASP's PAW files here are lighter, and on 247 binary compounds such files' formation energies differed from our DFT code's by 2% on average, but by up to 0.6 eV an ion in oxides."}, "values": {"stable_charges": null, "transition_levels": null, "formation_energy_with_fermi_level_at_valence_band_top_eV": null, "formation_energy_with_fermi_level_in_mid_gap_eV": null}}, "HSE06": {"method": {"name": "HSE06 supercell at one k-point, with the atoms relaxed from where r²SCAN left them after a search in PBEsol, and also from where the other hybrid did, and corrected for its size", "program": "Our DFT code, after the semilocal runs in VASP 6.6.1, with our own scripts for the search, the relaxations and the size correction", "known_error": "As it's run here, against 18 measured levels of s and p elements on a site (13 in Si or Ge), this method was 0.08 eV off on average, or 9% of the gap (36% at worst), and mostly too high, where guessing mid-gap is 32% off. That passed our mark. The tests of the method as it's run here weren't blind: the calculation, and our rules for which values count, were refined after results on those cases had been seen, though nothing was fitted to them."}, "values": {"stable_charges": null, "transition_levels": null}}, "DD-RSH-CAM": {"method": {"name": "DD-RSH-CAM supercell at one k-point, with the atoms relaxed from where r²SCAN left them after a search in PBEsol, and also from where the other hybrid did, and corrected for its size", "program": "Our DFT code, after the semilocal runs in VASP 6.6.1, with our own scripts for the search, the relaxations and the size correction", "known_error": "As it's run here, against 16 measured levels of s and p elements on a site (13 in Si or Ge), this method was 0.10 eV off on average, or 10% of the gap (42% at worst), and mostly too high, where guessing mid-gap is 31% off. That passed our mark. It gave no value for 2 more. The tests of the method as it's run here weren't blind: the calculation, and our rules for which values count, were refined after results on those cases had been seen, though nothing was fitted to them."}, "values": {"stable_charges": null, "transition_levels": null}}}, "explaining_quantities": {"about": "These are for the first supercell, and the charges that came out stable, except those whose energy is only an estimate. Each functional relaxes from the last one's structure, and stops once it's predicted to gain under 8 meV more (16 in r²SCAN, after its first step), so distances may be a few hundredths of an Å off its own minimum, or still the last one's. One k-point can split bonds that should be equal, by as much as 6% for a soft centre in a narrow gap, and so a splitting of that size doesn't show a real distortion. A guest's move off its site may be false too. Orbitals are Kohn–Sham ones at the supercell's one k-point, which misses the band edges, and count from that functional's own valence-band top with no correction for the cell's charge, so they aren't transition levels. The nearest atoms needn't all be bonded.", "host_band_edges_on_r²SCAN's_structure_with_the_mean_potentials_aligned": {"r²SCAN": {"valence_band_top_eV": 0.0, "conduction_band_bottom_eV": 4.33}, "HSE06": {"valence_band_top_eV": -0.6, "conduction_band_bottom_eV": 4.7}}, "r²SCAN": {"moments_and_shares": "within VASP's atomic spheres", "nearest_atoms_of_the_replaced_atom_Å": {"C": [1.54, 1.54, 1.54, 1.54]}, "by_charge": {"+2": {"is_settled": false, "nearest_atoms_Å": {"C": [1.93, 1.94, 2.13, 2.13, 2.39, 2.39, 2.4, 2.4]}, "guest_off_its_site_Å": 0.3, "largest_move_of_a_host_atom_Å": 0.55, "the_cell's_moment_μB": 2, "moment_on_the_guest_μB": 0.41, "highest_filled_orbital": {"eV": -0.14, "percent_on_the_guest": 26}, "lowest_empty_orbital": {"eV": 1.48, "percent_on_the_guest": 30}}, "+1": {"is_settled": false, "nearest_atoms_Å": {"C": [1.99, 1.99, 2.07, 2.07]}, "guest_off_its_site_Å": 0.11, "largest_move_of_a_host_atom_Å": 0.51, "the_cell's_moment_μB": 3, "moment_on_the_guest_μB": 0.75, "highest_filled_orbital": {"eV": 1.29, "percent_on_the_guest": 34}, "lowest_empty_orbital": {"eV": 2.01, "percent_on_the_guest": 32}}, "0": {"is_settled": false, "nearest_atoms_Å": {"C": [1.9, 2.0, 2.03, 2.05, 2.37]}, "guest_off_its_site_Å": 0.3, "largest_move_of_a_host_atom_Å": 0.64, "the_cell's_moment_μB": 0, "highest_filled_orbital": {"eV": 1.49, "percent_on_the_guest": 31}, "lowest_empty_orbital": {"eV": 2.4, "percent_on_the_guest": 29}}, "-1": {"is_settled": false, "nearest_atoms_Å": {"C": [1.96, 1.96, 2.07, 2.08, 2.41, 2.41, 2.41, 2.41]}, "guest_off_its_site_Å": 0.28, "largest_move_of_a_host_atom_Å": 0.56, "the_cell's_moment_μB": 1, "moment_on_the_guest_μB": 0.25, "highest_filled_orbital": {"eV": 2.28, "percent_on_the_guest": 27}, "lowest_empty_orbital": {"eV": 3.24, "percent_on_the_guest": 30}}, "-2": {"is_settled": false, "nearest_atoms_Å": {"C": [2.0, 2.01, 2.04, 2.04]}, "guest_off_its_site_Å": 0.09, "largest_move_of_a_host_atom_Å": 0.52, "the_cell's_moment_μB": 0, "highest_filled_orbital": {"eV": 2.88, "percent_on_the_guest": 31}, "lowest_empty_orbital": {"eV": 5.1, "percent_on_the_guest": 2}}}}, "HSE06": {"moments_and_shares": "Hirshfeld's and Voronoi's, in our DFT code", "nearest_atoms_of_the_replaced_atom_Å": {"C": [1.54, 1.54, 1.54, 1.54]}, "by_charge": {"+2": {"is_settled": false, "nearest_atoms_Å": {"C": [2.03, 2.03, 2.07, 2.07, 2.52, 2.53, 2.53, 2.54]}, "guest_off_its_site_Å": 0.08, "largest_move_of_a_host_atom_Å": 0.54, "the_cell's_moment_μB": 2, "moment_on_the_guest_μB": 0.25, "highest_filled_orbital": {"eV": 0.03, "percent_on_the_guest": 8}, "lowest_empty_orbital": {"eV": 2.3, "percent_on_the_guest": 13}}, "+1": {"is_settled": false, "nearest_atoms_Å": {"C": [2.0, 2.0, 2.07, 2.07]}, "guest_off_its_site_Å": 0.12, "largest_move_of_a_host_atom_Å": 0.52, "the_cell's_moment_μB": 3, "moment_on_the_guest_μB": 0.39, "highest_filled_orbital": {"eV": 1.58, "percent_on_the_guest": 11}, "lowest_empty_orbital": {"eV": 2.68, "percent_on_the_guest": 12}}, "0": {"is_settled": false, "nearest_atoms_Å": {"C": [1.98, 1.98, 2.05, 2.09, 2.39, 2.39, 2.46]}, "guest_off_its_site_Å": 0.24, "largest_move_of_a_host_atom_Å": 0.55, "the_cell's_moment_μB": 2, "moment_on_the_guest_μB": 0.27, "highest_filled_orbital": {"eV": 2.04, "percent_on_the_guest": 9}, "lowest_empty_orbital": {"eV": 3.12, "percent_on_the_guest": 11}}, "-1": {"is_settled": false, "nearest_atoms_Å": {"C": [1.96, 1.96, 2.08, 2.08, 2.4, 2.4, 2.4, 2.4]}, "guest_off_its_site_Å": 0.3, "largest_move_of_a_host_atom_Å": 0.57, "the_cell's_moment_μB": 1, "moment_on_the_guest_μB": 0.14, "highest_filled_orbital": {"eV": 2.38, "percent_on_the_guest": 10}, "lowest_empty_orbital": {"eV": 4.03, "percent_on_the_guest": 12}}, "-2": {"is_settled": false, "nearest_atoms_Å": {"C": [2.01, 2.01, 2.05, 2.05]}, "guest_off_its_site_Å": 0.09, "largest_move_of_a_host_atom_Å": 0.52, "the_cell's_moment_μB": 0, "highest_filled_orbital": {"eV": 3.05, "percent_on_the_guest": 12}, "lowest_empty_orbital": {"eV": 6.07, "percent_on_the_guest": 1}}}}, "DD-RSH-CAM": {"moments_and_shares": "Hirshfeld's and Voronoi's, in our DFT code", "nearest_atoms_of_the_replaced_atom_Å": {"C": [1.54, 1.54, 1.54, 1.54]}, "by_charge": {"+2": {"is_settled": false, "nearest_atoms_Å": {"C": [2.03, 2.03, 2.07, 2.07, 2.52, 2.53, 2.53, 2.53]}, "guest_off_its_site_Å": 0.08, "largest_move_of_a_host_atom_Å": 0.54, "the_cell's_moment_μB": 2, "moment_on_the_guest_μB": 0.25, "highest_filled_orbital": {"eV": -0.01, "percent_on_the_guest": 8}, "lowest_empty_orbital": {"eV": 2.69}}, "+1": {"is_settled": false, "nearest_atoms_Å": {"C": [2.0, 2.0, 2.07, 2.07]}, "guest_off_its_site_Å": 0.12, "largest_move_of_a_host_atom_Å": 0.52, "the_cell's_moment_μB": 3, "moment_on_the_guest_μB": 0.39, "highest_filled_orbital": {"eV": 1.59, "percent_on_the_guest": 11}, "lowest_empty_orbital": {"eV": 3.07, "percent_on_the_guest": 12}}, "0": {"is_settled": false, "nearest_atoms_Å": {"C": [1.96, 1.98, 2.06, 2.09, 2.38, 2.39]}, "guest_off_its_site_Å": 0.25, "largest_move_of_a_host_atom_Å": 0.55, "the_cell's_moment_μB": 2, "moment_on_the_guest_μB": 0.27, "highest_filled_orbital": {"eV": 2.01, "percent_on_the_guest": 9}, "lowest_empty_orbital": {"eV": 3.54, "percent_on_the_guest": 11}}, "-1": {"is_settled": false, "nearest_atoms_Å": {"C": [1.96, 1.96, 2.08, 2.08, 2.4, 2.4, 2.4, 2.4]}, "guest_off_its_site_Å": 0.3, "largest_move_of_a_host_atom_Å": 0.57, "the_cell's_moment_μB": 1, "moment_on_the_guest_μB": 0.14, "highest_filled_orbital": {"eV": 2.34, "percent_on_the_guest": 10}, "lowest_empty_orbital": {"eV": 4.43, "percent_on_the_guest": 12}}, "-2": {"is_settled": false, "nearest_atoms_Å": {"C": [2.01, 2.01, 2.05, 2.05]}, "guest_off_its_site_Å": 0.1, "largest_move_of_a_host_atom_Å": 0.52, "the_cell's_moment_μB": 0, "highest_filled_orbital": {"eV": 3.03, "percent_on_the_guest": 12}, "lowest_empty_orbital": {"eV": 6.36, "percent_on_the_guest": 1}}}}}, "structure": {"host": {"relaxed_in": "r²SCAN", "relaxed_by": "our DFT code", "origin_choice": 2, "cell": {"a": 3.56}, "sites": [["C", "8a", 0.125, 0.125, 0.125]], "starting_structure": "a measured one from the Crystallography Open Database"}, "defect_in_r²SCAN": {"supercell_vectors_Å": [[7.119, -7.119, 0.0], [7.119, 0.0, 7.119], [0.0, -7.119, 7.119]], "the_16_nearest_atoms_from_the_guest_by_charge_Å": {"+2, not settled": [["C", -0.82, -1.23, -1.23], ["C", -0.82, 1.24, 1.24], ["C", 1.44, 1.12, -1.11], ["C", 1.44, -1.11, 1.12], ["C", -1.52, -0.05, -1.85], ["C", -1.52, -1.85, -0.05], ["C", -1.52, 1.85, 0.06], ["C", -1.52, 0.06, 1.85], ["C", 0.31, -1.8, 1.81], ["C", 0.31, 1.81, -1.8], ["C", 0.3, -1.86, -1.86], ["C", 0.3, 1.87, 1.87], ["C", -2.37, -0.87, 0.88], ["C", -2.37, 0.88, -0.87], ["C", 2.11, 0.0, -1.8], ["C", 2.11, -1.8, 0.0]], "+1, not settled": [["C", -1.05, 1.2, 1.2], ["C", -1.05, -1.2, -1.2], ["C", 1.28, 1.15, -1.15], ["C", 1.28, -1.15, 1.15], ["C", -1.71, -0.04, -1.83], ["C", -1.71, 0.03, 1.83], ["C", -1.71, -1.83, -0.04], ["C", -1.71, 1.83, 0.03], ["C", 0.13, 1.82, -1.82], ["C", 0.13, -1.82, 1.82], ["C", 0.09, -1.84, -1.84], ["C", 0.09, 1.84, 1.84], ["C", 1.93, 1.82, -0.01], ["C", 1.93, 0.01, -1.81], ["C", 1.93, -0.01, 1.82], ["C", 1.93, -1.82, 0.01]], "0, not settled": [["C", -1.03, 1.15, 1.1], ["C", -0.82, -1.27, -1.31], ["C", 1.35, -1.25, 0.88], ["C", 1.33, 0.91, -1.27], ["C", -1.64, -0.06, 1.71], ["C", -1.64, 1.74, -0.1], ["C", 0.18, 1.74, 1.7], ["C", -1.57, -1.94, -0.19], ["C", -1.57, -0.16, -1.97], ["C", 0.26, -1.93, 1.63], ["C", 0.25, 1.67, -1.96], ["C", 2.02, -0.16, 1.63], ["C", 2.02, 1.66, -0.19], ["C", -2.45, -0.99, 0.73], ["C", -2.45, 0.76, -1.03], ["C", -0.67, -0.99, 2.51]], "-1, not settled": [["C", -0.89, 1.24, 1.23], ["C", -0.89, -1.23, -1.24], ["C", 1.41, -1.08, 1.07], ["C", 1.41, 1.08, -1.08], ["C", -1.55, 0.05, 1.84], ["C", -1.55, -1.85, -0.05], ["C", -1.55, 1.85, 0.04], ["C", -1.55, -0.05, -1.85], ["C", 0.33, -1.8, 1.8], ["C", 0.33, 1.8, -1.8], ["C", 0.27, 1.84, 1.84], ["C", 0.27, -1.84, -1.85], ["C", -2.38, -0.88, 0.87], ["C", -2.38, 0.88, -0.88], ["C", 2.1, -0.02, 1.8], ["C", 2.1, -1.8, 0.02]], "-2, not settled": [["C", -1.08, -1.19, -1.19], ["C", -1.08, 1.19, 1.2], ["C", 1.25, -1.14, 1.14], ["C", 1.26, 1.14, -1.14], ["C", -1.73, -0.05, -1.83], ["C", -1.73, 1.83, 0.05], ["C", -1.73, -1.83, -0.04], ["C", -1.73, 0.04, 1.83], ["C", 0.14, 1.81, -1.81], ["C", 0.14, -1.82, 1.82], ["C", 0.06, -1.83, -1.82], ["C", 0.06, 1.82, 1.83], ["C", 1.91, 0.03, -1.81], ["C", 1.91, -1.82, 0.04], ["C", 1.91, 1.81, -0.03], ["C", 1.91, -0.04, 1.82]]}}}, "notes": {"on all the methods": ["Charges from +4 to −2 were calculated, in a supercell of 128 atoms whose images lie 10.1 Å apart. There, at one mean-value k-point, away from Γ, VASP relaxed 26 defect structures with PBEsol, and then, with r²SCAN, the best at each charge that the defect held. A relaxation stops, often at its first step in the second functional, once it is predicted to gain under 4 meV more in the first or 8 meV in the second (16 after its first step), and that gain is counted. One that runs out of steps may have up to 50 meV left. The size correction (after Kumagai and Oba) uses a static permittivity of 5.8.", "Only the nearest neighbours are listed, so longer bonds may be left out.", "Every value leaves out spin–orbit coupling, which in r²SCAN hardly changes the host's gap.", "The host was relaxed with its symmetry kept. On a coarser k-mesh that both codes took, VASP's gap with the supercell's PAW files differs from our DFT code's in HSE06 by −0.018 eV (−0.3%), and in DD-RSH-CAM by −0.009 eV (−0.2%).", "DD-RSH-CAM's share of exact exchange comes from the electronic permittivity in r²SCAN, and wasn't made self-consistent. Fitted to the screening in the random-phase approximation on r²SCAN's bands, its inverse range is 1.68 Å⁻¹.", "The search can miss a lower structure. In the quickest 59 settled defects of a random sample, twelve further random starting structures at each charge that they held lowered the least energy at some Fermi level by over 0.1 eV in 8, in r²SCAN's first supercell, and by up to 1.3 eV (26% of that gap). This record's search had no such random structures.", "To scale any error here, 0.1 eV is 1.9% of this crystal's gap in HSE06. The tests and other runs of ours that the methods' notes cite mostly used earlier builds of the programs."], "on r²SCAN": ["The band edges are HSE06's, by our DFT code, 5.3 eV apart, with the top placed by VASP. Aligned by the mean electrostatic potential, HSE06's valence-band top lies 0.60 eV below r²SCAN's, and its conduction-band bottom 0.38 eV above r²SCAN's, whose gap is 4.33 eV with the supercell's settings. Unless it is said below, a deep level stays put while those edges move, so its depth changes by that edge's shift.", "The defect's levels aren't settled, since at a charge of +2 a run didn't finish or didn't settle.", "The study goes on without counting those runs of the defect, so none of the numbers below is settled. As the Fermi level rises through the gap, the defect's charge goes from +2 to +1, then 0, then −1, then −2. (+2/+1) lies 0.93 eV above the valence-band top and 4.36 eV below the conduction-band bottom. (+1/0) lies 2.12 eV above the valence-band top and 3.18 eV below the conduction-band bottom. (0/−1) lies 3.18 eV above the valence-band top and 2.12 eV below the conduction-band bottom. (−1/−2) lies 4.55 eV above the valence-band top and 0.74 eV below the conduction-band bottom.", "At a charge of −2, it has 4 C at 2.00 to 2.04 Å, where C had 4 C at 1.54 Å. At a charge of −1, with one unpaired electron and 75% of the atoms' spin on one Sr and two C, it has 4 C at 1.96 to 2.08 Å, where C had 4 C at 1.54 Å, and lies 0.3 Å off the site. At a charge of 0, it has 4 C at 1.90 to 2.05 Å, where C had 4 C at 1.54 Å, and lies 0.3 Å off the site. At a charge of +1, with three unpaired electrons and 57% of the atoms' spin on one Sr and two C, it has 4 C at 1.99 to 2.07 Å, where C had 4 C at 1.54 Å. At a charge of +2, with two unpaired electrons and 71% of the atoms' spin on two C and one Sr, it has 4 C at 1.93 to 2.13 Å, where C had 4 C at 1.54 Å, and lies 0.3 Å off the site.", "Formation energy, not settled: 21.32 eV with the Fermi level in mid-gap (18.27 eV at the valence-band top and 18.46 eV at the conduction-band bottom), under the conditions of growth that favour the defect most, with chemical potentials, counted from the elements at 0 K, of −0.61 eV for Sr and 0.12 eV for C, in equilibrium with solid SrC₂ from the Materials Project.", "At a charge of −1 the defect can capture a hole from the valence-band top, which frees 3.18 eV. Its luminescence isn't settled, since its levels aren't, so these numbers are only for information. The atoms then move, by 2.1 amu^½ Å in mass-weighted distance, and give 0.32 eV to phonons, so the emission peaks at 2.86 eV. By the forces that set off that motion, the phonons' mean energy is 58 meV, and so the Huang–Rhys factor is 5.5. That makes the band 0.32 eV wide at half its height in the cold, and 0.36 eV at 300 K. The two states' parabolas cross 6.3 eV up, which is the classical barrier to capture without light. Any error in HSE06's gap passes into these energies.", "At a charge of +2 at least one starting structure didn't settle, or moved atoms too far out for this cell, and is left out. The spin isn't settled, since with one unpaired electron the charge of +1 lies only about 0.13 eV higher than with three; and with two unpaired electrons the charge of 0 lies only about 0.05 eV higher than with none.", "The chemical potentials rest on energies at 0 K in r²SCAN, by our DFT code, of the elements, the host and any competing phases, each relaxed within its symmetry and searched for lower magnetic states in small cells. Those phases were picked from lists of known and predicted crystals by earlier calculations and learned potentials' estimates, so one may have been missed. Unmeasured cells that seem to be only the host with a little of the guest weren't counted.", "By these energies, which may misrank them, this crystal lies at least 115 meV per atom above another form of its formula. Competing phases that are at least four fifths that formula were raised by as much for that part of their atoms, or that difference would count many times over.", "Carbon's chemical potential is diamond's own, counted from graphite."], "on HSE06": ["The defect's levels aren't settled, since at a charge of +2 a run didn't finish or didn't settle. The study goes on without counting those runs of the defect, so none of the numbers below is settled.", "Our DFT code then relaxed the perfect cell and ten of the defect's structures in HSE06, on the same lattice. The perfect cell's atoms hardly moved. The valence-band top is the perfect cell's highest level, moved by HSE06's step from its k-point to the true top, and the gap of 5.3 eV is HSE06's by our DFT code.", "At each structure's end our DFT code searched for a lower electronic state, with the net spin free. The atoms were held in that search, so it can miss a state that is lower only once they have moved. For the states that count it found none more than 0.03 eV lower.", "At a charge of 0 the defect was also relaxed from the structure and spin that it has in DD-RSH-CAM, which gave the state that counts, whose gain on relaxing is from there.", "As the Fermi level rises through the gap, the defect's charge goes from +2 to +1, then 0, then −1, then −2. (+2/+1) lies 0.98 eV above the valence-band top and 4.32 eV below the conduction-band bottom. (+1/0) lies 2.02 eV above the valence-band top and 3.28 eV below the conduction-band bottom. (0/−1) lies 3.01 eV above the valence-band top and 2.29 eV below the conduction-band bottom. (−1/−2) lies 4.45 eV above the valence-band top and 0.85 eV below the conduction-band bottom.", "Counting from the valence-band top, the study from r²SCAN's energies, in the same gap, has (+2/+1) at 0.93 eV; (+1/0) at 2.12 eV; (0/−1) at 3.18 eV; (−1/−2) at 4.55 eV.", "At a charge of −2, it has 4 C at 2.01 to 2.05 Å, where C had 4 C at 1.54 Å. At a charge of −1, with one unpaired electron and 62% of the atoms' spin on two C and one Sr, it has 4 C at 1.96 to 2.08 Å, where C had 4 C at 1.54 Å, and lies 0.3 Å off the site. At a charge of 0, with two unpaired electrons and 60% of the atoms' spin on three C and one Sr, it has 6 C at 1.98 to 2.39 Å, where C had 6 C at 1.54 to 2.52 Å. At a charge of +1, with three unpaired electrons and 61% of the atoms' spin on four C and one Sr, it has 4 C at 2.00 to 2.07 Å, where C had 4 C at 1.54 Å. At a charge of +2, with two unpaired electrons and 64% of the atoms' spin on four C and one Sr, it has 4 C at 2.03 to 2.07 Å, where C had 4 C at 1.54 Å.", "The defect's own relaxation in HSE06 gained 0.02 eV at +4, 0.02 eV at +3, 0.15 eV at +2, 0.01 eV at +1, 0.01 eV at 0, 0.01 eV at −1 and 0.01 eV at −2.", "At a charge of −1 the defect can capture a hole from the valence-band top, which frees 3.01 eV. Its luminescence isn't settled, since its levels aren't, so these numbers are only for information. The atoms then move, by 1.4 amu^½ Å in mass-weighted distance, and give 0.15 eV to phonons, so the emission peaks at 2.86 eV. By the forces that set off that motion, the phonons' mean energy is 86 meV, and so the Huang–Rhys factor is 1.7. That makes the band 0.27 eV wide at half its height in the cold, and 0.28 eV at 300 K. Any error in HSE06's gap passes into these energies.", "At a charge of +2 at least one starting structure didn't settle, or moved atoms too far out for this cell, and is left out."], "on DD-RSH-CAM": ["The defect's levels aren't settled, since at a charge of +2 a run didn't finish or didn't settle. The study goes on without counting those runs of the defect, so none of the numbers below is settled.", "Our DFT code then relaxed the perfect cell and ten of the defect's structures in DD-RSH-CAM, on the same lattice. The perfect cell's atoms hardly moved. The valence-band top is the perfect cell's highest level, moved by DD-RSH-CAM's step from its k-point to the true top, and the gap of 5.6 eV is DD-RSH-CAM's by our DFT code. DD-RSH-CAM's share of exact exchange falls from 100% at short range to 17% at long range, which is the inverse of the crystal's electronic permittivity, and is half way between at 0.3 Å.", "At each structure's end our DFT code searched for a lower electronic state, with the net spin free. The atoms were held in that search, so it can miss a state that is lower only once they have moved. For the states that count it found none more than 0.03 eV lower.", "At a charge of 0 the defect was also relaxed from the structure and spin that it has in HSE06, which gave no clearly lower state that it holds tightly.", "As the Fermi level rises through the gap, the defect's charge goes from +2 to +1, then 0, then −1, then −2. (+2/+1) lies 1.18 eV above the valence-band top and 4.38 eV below the conduction-band bottom. (+1/0) lies 2.21 eV above the valence-band top and 3.34 eV below the conduction-band bottom. (0/−1) lies 3.20 eV above the valence-band top and 2.36 eV below the conduction-band bottom. (−1/−2) lies 4.66 eV above the valence-band top and 0.90 eV below the conduction-band bottom.", "Counting from the valence-band top, the study from r²SCAN's energies, in HSE06's gap of 5.3 eV, has (+2/+1) at 0.93 eV; (+1/0) at 2.12 eV; (0/−1) at 3.18 eV; (−1/−2) at 4.55 eV. That puts (+2/+1) 4.36 eV, (+1/0) 3.18 eV, (0/−1) 2.12 eV and (−1/−2) 0.74 eV below HSE06's conduction-band bottom.", "At a charge of −2, it has 4 C at 2.01 to 2.05 Å, where C had 4 C at 1.54 Å. At a charge of −1, with one unpaired electron and 63% of the atoms' spin on two C and one Sr, it has 4 C at 1.96 to 2.08 Å, where C had 4 C at 1.54 Å, and lies 0.3 Å off the site. At a charge of 0, with two unpaired electrons and 61% of the atoms' spin on three C and one Sr, it has 6 C at 1.96 to 2.39 Å, where C had 6 C at 1.54 to 2.52 Å, and lies 0.3 Å off the site. At a charge of +1, with three unpaired electrons and 61% of the atoms' spin on four C and one Sr, it has 4 C at 2.00 to 2.07 Å, where C had 4 C at 1.54 Å. At a charge of +2, with two unpaired electrons and 64% of the atoms' spin on four C and one Sr, it has 4 C at 2.03 to 2.07 Å, where C had 4 C at 1.54 Å.", "The defect's own relaxation in DD-RSH-CAM gained 0.02 eV at +4, 0.02 eV at +3, 0.15 eV at +2, 0.01 eV at +1, 0.07 eV at 0, 0.01 eV at −1 and 0.01 eV at −2.", "At a charge of −1 the defect can capture a hole from the valence-band top, which frees 3.20 eV. Its luminescence isn't settled, since its levels aren't, so these numbers are only for information. The atoms then move, by 1.5 amu^½ Å in mass-weighted distance, and give 0.16 eV to phonons, so the emission peaks at 3.03 eV. By the forces that set off that motion, the phonons' mean energy is 85 meV, and so the Huang–Rhys factor is 2.0. That makes the band 0.28 eV wide at half its height in the cold, and 0.29 eV at 300 K. The two states' parabolas cross 14.0 eV up, which is the classical barrier to capture without light. Any error in DD-RSH-CAM's gap passes into these energies.", "At a charge of +2 at least one starting structure didn't settle, or moved atoms too far out for this cell, and is left out."]}, "run_times": ["HSE06 single point, with a search for lower states, in our DFT code (128 atoms): 159 s on 8 vCPUs (AMD EPYC).", "HSE06 relaxation, with a search for lower states, in our DFT code, 11 runs (128 atoms): 114 to 1,382 s each on 8 vCPUs (AMD EPYC, Intel Xeon).", "HSE06 band edges of the host in our DFT code (2 atoms): 4 s on 16 vCPUs (AMD EPYC).", "DD-RSH-CAM single point, with a search for lower states, in our DFT code (128 atoms): 202 s on 8 vCPUs (AMD EPYC).", "DD-RSH-CAM relaxation, with a search for lower states, in our DFT code, 11 runs (128 atoms): 118 to 1,922 s each on 8 vCPUs (AMD EPYC, Intel Xeon).", "DD-RSH-CAM band edges of the host in our DFT code (2 atoms): 6 s on 16 vCPUs (AMD EPYC).", "HSE06 relaxation, with a search for lower states, in our DFT code (128 atoms): 27 s on one H200.", "HSE06 single point, with a search for lower states, in our DFT code (128 atoms): 14 s on one H200.", "DD-RSH-CAM relaxation, with a search for lower states, in our DFT code (128 atoms): 43 s on one H200.", "DD-RSH-CAM single point, with a search for lower states, in our DFT code (128 atoms): 19 s on one H200."]}